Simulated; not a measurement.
{"material": "amorphous SiO₂/largely crystalline HfO₂ with an oxide layer of 75% Dy and 25% Ge", "family": "dipole layers between amorphous silica and largely crystalline hafnia", "design": {"dopant": "Ge", "codopant": "Dy", "share": 75}, "added_cations_1e14_per_cm2": {"Dy": 5.44, "Ge": 1.81}, "method": "Learned potentials made this structure. NEP89 quenched the two films, and PET-MAD relaxed them, and then, with every mass set to 25 u, melted the middle of the stack at 5000 K, held it at 3200 K for 4.5 ps, cooled it to 1400 K in 9 ps and then to 100 K, and relaxed it. r²SCAN in our DFT code at 500 eV (PAW, Γ point, dipole correction) then relaxed it for up to 12 steps, towards 0.12 eV/Å. Atoms tagged 0 stayed where the potentials put them, and those tagged 2 moved as one body. The undoped stacks' and crystalline oxides' values were calculated beforehand in our DFT code, with the same PAW files. A threshold shift is the vacuum step of a blank, which is the same stack with a layer of HfO₂, less this stack's. The learned potential is poor for open 4f shells, so it melted Y in place of Dy, and only the DFT relaxation tells the two apart. There Dy is trivalent, with its 4f electrons held in the core, so their levels are left out of the gap.", "check_against_measurements": "This method missed its check: for six elements, differences between mean shifts were 0.32 V off, where 0.25 was allowed and predicting no change gives 0.44. That supports a large change's direction, and not its size. The other quantities are unchecked. Measured with Dy alone, in other stacks: about −0.25 V from a 1 nm cap, of which an unknown share reached the interface (Van Elshocht et al., Journal of Vacuum Science and Technology B 27, 209, 2009). No measured shift was compared for Ge.", "limits": "There is no silicon channel, gate metal or fixed charge, and the layer was put at the interface by hand. The potentials have no explicit long-range electrostatics. PET-MAD's energies favour large dipoles more than r²SCAN's do, so it probably exaggerates differences between layers. The slab's free faces can set its gap. The melt's height is fixed by an assumed volume for each oxide, which the added thickness mostly repeats.", "note": "This is one small glass. Its step scatters from glass to glass by 0.6 to 1.2 V, depending on the layer, so only the mean of many is a prediction. A state's shares are as our DFT code divides it among the atoms, and another division would give other shares.", "caution": "Some of these results are doubtful; see the notes after them.", "zero_of_the_shifts": "The blank only adds HfO₂ to HfO₂, which should shift nothing, yet its vacuum step lies 0.26 ± 0.05 V from that of the stack with no layer, for an unknown cause. So the zero of these shifts is unsure by about that much, and those from the blank were mostly more negative than the measured ones.", "threshold_shift_of_all_cells_V": {"mean": -0.312, "standard_error": 0.073, "cells": 125, "mean_from_the_stack_with_no_layer": -0.043}, "r2SCAN": {"vacuum_step_hafnia_less_silica_eV": -1.526, "slab_gap_eV": 4.204, "highest_filled_state_shares": {"O": 0.94, "Si": 0.04, "Hf": 0.0, "Ge": 0.0, "Dy": 0.01}, "lowest_empty_state_shares": {"O": 0.4, "Si": 0.0, "Hf": 0.6, "Ge": 0.0, "Dy": 0.0}, "threshold_shift_V": -0.477, "largest_force_left_eV_per_angstrom": 0.116, "dopants": {"Dy": {"effective_coordination_number": 5.43, "oxygen_bond_angstrom": 2.272, "share_of_its_oxygens_on_Si": 0.6, "share_of_its_oxygens_on_Hf": 0.32}, "Ge": {"effective_coordination_number": 3.94, "oxygen_bond_angstrom": 1.743, "share_of_its_oxygens_on_Si": 0.14, "share_of_its_oxygens_on_Hf": 0.43}}, "Si_O_Si_bridges": 41, "oxygens_on_one_Si": 14, "O_O_bonds": 0}, "structure_from_the_learned_potentials": {"cell_angstrom": [10.5, 10.5, 30.0], "elements": "O O Si O Si Si Si O O O O Si O O O O O O O Si O Si O Si O Si Si O O Si O Si O O O O O Si O O Si O Si Si O O Si O O O O Si Si O O O Si O Si O O O O O O O O Si O Si Si O Hf O O Hf O Hf O O Hf O Hf O O O O O Hf Hf O O Hf O O O O Hf O O Hf O O O O O O O Hf Hf O O O O Hf O Hf O Hf Hf O O Hf Hf Hf O O Hf O O Hf O Hf O O O O Hf O Hf O O O O O O Ge O O Dy Dy O O O Dy O O O Dy Dy O O O Ge Dy", "tags": "011100011011011010010101011011011011110001000101111110110001100010011101221111111222212112211211212112111122122121222221122211212222211122112121111111111111111111111", "positions_angstrom": [[1.367, 3.552, 9.48], [0.835, 3.061, 14.303], [6.842, 4.962, 10.009], [6.888, 5.177, 13.383], [2.68, 0.043, 7.685], [1.785, 3.06, 7.984], [7.221, 2.867, 6.369], [6.684, 0.518, 11.975], [6.832, 8.516, 11.863], [1.906, 1.447, 7.917], [4.796, 6.657, 13.322], [2.715, 8.997, 12.407], [5.672, 4.278, 9.072], [0.926, 5.84, 13.994], [7.305, 0.866, 17.343], [3.459, 10.0, 9.031], [1.345, 9.764, 12.024], [0.466, 3.497, 7.059], [2.461, 7.602, 9.011], [10.037, 0.317, 14.612], [6.526, 1.433, 5.968], [1.016, 6.526, 12.549], [8.234, 2.994, 7.721], [7.475, 9.766, 11.122], [9.153, 5.465, 6.991], [5.591, 5.64, 12.404], [6.055, 0.967, 16.324], [6.089, 9.77, 7.202], [7.024, 2.647, 13.507], [6.11, 1.337, 13.26], [8.081, 5.749, 9.31], [0.023, 9.113, 11.311], [0.138, 2.936, 11.594], [5.876, 3.805, 6.582], [3.792, 4.166, 14.321], [10.421, 7.57, 11.904], [6.13, 6.088, 10.952], [1.407, 3.792, 11.076], [10.291, 7.312, 8.304], [7.688, 7.738, 7.78], [4.943, 3.433, 7.893], [9.647, 1.263, 13.338], [8.811, 6.591, 8.112], [9.366, 3.856, 6.839], [3.839, 0.305, 6.538], [3.739, 8.618, 11.171], [5.399, 0.698, 6.934], [2.643, 3.168, 11.915], [8.877, 9.654, 14.546], [7.548, 3.913, 11.102], [2.304, 7.486, 12.929], [0.331, 1.781, 17.056], [7.68, 3.897, 12.712], [5.242, 8.067, 8.992], [9.152, 3.945, 13.385], [9.773, 1.245, 15.944], [3.756, 8.474, 9.563], [8.5, 3.417, 5.45], [6.584, 8.789, 8.369], [4.589, 1.866, 13.097], [4.895, 4.24, 12.022], [1.533, 9.385, 7.389], [3.312, 3.668, 7.682], [7.314, 9.8, 9.418], [4.919, 10.434, 16.977], [0.505, 9.265, 9.782], [5.182, 1.82, 8.124], [10.317, 2.719, 13.157], [5.616, 2.484, 16.182], [3.889, 3.342, 12.936], [1.046, 8.33, 8.568], [9.089, 9.846, 11.407], [8.356, 9.543, 23.016], [4.858, 0.478, 24.543], [10.107, 1.394, 18.53], [1.42, 0.028, 19.131], [1.403, 9.23, 20.87], [4.785, 5.342, 19.043], [8.322, 9.261, 20.804], [4.794, 9.269, 20.912], [10.008, 2.669, 20.358], [10.103, 5.411, 22.735], [1.351, 4.292, 23.02], [3.106, 0.155, 22.732], [3.104, 5.402, 22.725], [10.147, 9.401, 19.015], [10.106, 0.16, 22.724], [6.579, 4.059, 18.839], [1.427, 5.217, 19.053], [6.605, 6.878, 24.116], [1.353, 0.477, 24.544], [3.62, 9.698, 13.519], [4.714, 10.469, 19.223], [1.351, 2.919, 24.494], [4.828, 4.038, 20.839], [10.026, 4.239, 19.1], [4.85, 2.92, 24.498], [8.278, 5.283, 18.812], [3.103, 2.876, 22.538], [9.78, 7.156, 15.704], [6.647, 2.839, 20.466], [8.352, 5.73, 24.55], [1.441, 5.839, 16.738], [1.41, 3.998, 20.812], [1.273, 6.679, 20.534], [3.139, 9.222, 18.936], [10.104, 8.134, 22.537], [6.604, 8.132, 22.534], [6.649, 7.881, 20.435], [10.105, 6.881, 24.122], [4.855, 5.729, 24.539], [4.887, 6.742, 20.591], [10.106, 2.884, 22.536], [8.324, 4.014, 20.901], [3.105, 6.875, 24.113], [3.105, 8.128, 22.529], [10.106, 1.627, 24.118], [6.606, 0.159, 22.726], [6.606, 1.625, 24.122], [3.089, 2.693, 20.413], [8.188, 1.514, 20.128], [8.356, 0.477, 24.544], [1.354, 9.542, 23.015], [3.105, 1.625, 24.122], [10.098, 7.924, 20.401], [3.144, 1.227, 19.072], [8.354, 8.172, 24.49], [3.072, 7.827, 20.432], [4.854, 8.17, 24.487], [8.357, 2.919, 24.492], [4.854, 4.287, 23.019], [6.606, 5.407, 22.728], [8.355, 4.294, 23.022], [6.451, 9.341, 18.991], [5.167, 1.504, 20.413], [8.413, 6.725, 20.377], [1.357, 8.171, 24.488], [4.856, 9.541, 23.016], [1.614, 0.795, 17.149], [8.353, 10.364, 18.78], [1.357, 5.73, 24.546], [1.202, 1.497, 20.551], [6.6, 2.88, 22.541], [10.213, 6.726, 18.502], [1.281, 5.39, 11.404], [6.535, 6.648, 18.699], [8.515, 8.382, 15.656], [3.123, 4.01, 18.877], [0.985, 10.197, 14.615], [5.619, 8.665, 13.609], [6.311, 4.409, 15.817], [4.934, 5.676, 16.861], [6.944, 7.744, 15.186], [4.086, 8.07, 15.62], [10.334, 4.615, 15.505], [6.184, 0.408, 14.667], [1.418, 8.709, 17.026], [0.666, 3.323, 17.023], [3.142, 6.15, 15.013], [5.75, 7.952, 17.035], [8.16, 8.807, 17.291], [8.267, 4.924, 16.79], [3.098, 6.511, 18.846], [0.483, 7.32, 17.008], [2.744, 9.908, 15.742]]}, "structure_after_r2SCAN": {"cell_angstrom": [10.5, 10.5, 30.0], "elements": "O O Si O Si Si Si O O O O Si O O O O O O O Si O Si O Si O Si Si O O Si O Si O O O O O Si O O Si O Si Si O O Si O O O O Si Si O O O Si O Si O O O O O O O O Si O Si Si O Hf O O Hf O Hf O O Hf O Hf O O O O O Hf Hf O O Hf O O O O Hf O O Hf O O O O O O O Hf Hf O O O O Hf O Hf O Hf Hf O O Hf Hf Hf O O Hf O O Hf O Hf O O O O Hf O Hf O O O O O O Ge O O Dy Dy O O O Dy O O O Dy Dy O O O Ge Dy", "tags": "011100011011011010010101011011011011110001000101111110110001100010011101221111111222212112211211212112111122122121222221122211212222211122112121111111111111111111111", "positions_angstrom": [[1.367, 3.552, 9.48], [0.693, 2.999, 14.204], [6.836, 4.958, 9.993], [6.708, 5.079, 13.332], [2.68, 0.043, 7.685], [1.785, 3.06, 7.984], [7.221, 2.867, 6.369], [6.601, 0.483, 11.89], [6.774, 8.478, 11.786], [1.906, 1.447, 7.917], [4.616, 6.575, 13.195], [2.6, 9.008, 12.364], [5.672, 4.278, 9.072], [0.803, 5.779, 13.893], [7.004, 0.783, 17.22], [3.459, 10.0, 9.031], [1.258, 9.793, 11.98], [0.466, 3.497, 7.059], [2.461, 7.602, 9.011], [9.809, 0.239, 14.431], [6.526, 1.433, 5.968], [0.92, 6.52, 12.482], [8.234, 2.994, 7.721], [7.431, 9.74, 11.094], [9.153, 5.465, 6.991], [5.45, 5.564, 12.316], [5.783, 0.838, 16.171], [6.089, 9.77, 7.202], [6.874, 2.579, 13.478], [5.986, 1.258, 13.171], [8.081, 5.749, 9.31], [-0.046, 9.106, 11.279], [-0.008, 3.002, 11.504], [5.876, 3.805, 6.582], [3.832, 4.082, 14.248], [10.326, 7.559, 11.837], [6.09, 6.06, 10.926], [1.317, 3.806, 11.057], [10.291, 7.312, 8.304], [7.688, 7.738, 7.78], [4.943, 3.433, 7.893], [9.507, 1.223, 13.162], [8.811, 6.591, 8.112], [9.366, 3.856, 6.839], [3.839, 0.305, 6.538], [3.706, 8.628, 11.181], [5.399, 0.698, 6.934], [2.482, 3.129, 11.944], [8.634, 9.594, 14.324], [7.478, 3.865, 11.07], [2.178, 7.504, 12.874], [0.055, 1.682, 16.878], [7.54, 3.825, 12.676], [5.242, 8.067, 8.992], [9.004, 3.873, 13.342], [9.505, 1.187, 15.74], [3.756, 8.474, 9.563], [8.5, 3.417, 5.45], [6.584, 8.789, 8.369], [4.485, 1.796, 12.931], [4.749, 4.185, 11.868], [1.533, 9.385, 7.389], [3.312, 3.668, 7.682], [7.314, 9.8, 9.418], [4.66, 10.282, 16.784], [0.505, 9.265, 9.782], [5.182, 1.82, 8.124], [10.185, 2.676, 13.047], [5.273, 2.326, 16.026], [3.806, 3.279, 12.843], [1.046, 8.33, 8.568], [9.032, 9.832, 11.374], [8.05, 9.366, 22.762], [4.552, 0.301, 24.289], [9.803, 1.274, 18.322], [1.132, -0.116, 18.919], [1.115, 9.063, 20.625], [4.495, 5.192, 18.805], [8.02, 9.108, 20.558], [4.491, 9.103, 20.667], [9.715, 2.529, 20.127], [9.797, 5.234, 22.481], [1.046, 4.115, 22.766], [2.8, -0.022, 22.478], [2.798, 5.225, 22.471], [9.864, 9.265, 18.79], [9.8, -0.017, 22.47], [6.274, 3.899, 18.568], [1.142, 5.043, 18.782], [6.3, 6.701, 23.863], [1.048, 0.3, 24.291], [3.474, 9.72, 13.484], [4.433, 10.309, 19.002], [1.045, 2.742, 24.24], [4.535, 3.883, 20.591], [9.727, 4.12, 18.906], [4.545, 2.743, 24.244], [7.978, 5.129, 18.577], [2.798, 2.699, 22.284], [9.513, 7.047, 15.457], [6.353, 2.679, 20.207], [8.047, 5.554, 24.297], [1.171, 5.721, 16.572], [1.126, 3.834, 20.561], [0.967, 6.519, 20.262], [2.856, 9.073, 18.686], [9.798, 7.957, 22.284], [6.299, 7.955, 22.28], [6.364, 7.709, 20.195], [9.8, 6.704, 23.868], [4.549, 5.552, 24.286], [4.601, 6.583, 20.34], [9.8, 2.707, 22.283], [8.001, 3.867, 20.652], [2.8, 6.698, 23.859], [2.799, 7.951, 22.275], [9.8, 1.45, 23.864], [6.301, -0.018, 22.472], [6.3, 1.448, 23.868], [2.808, 2.543, 20.165], [7.903, 1.365, 19.935], [8.05, 0.3, 24.29], [1.049, 9.365, 22.762], [2.799, 1.448, 23.868], [9.808, 7.758, 20.151], [2.86, 1.063, 18.86], [8.049, 7.995, 24.236], [2.777, 7.668, 20.175], [4.548, 7.993, 24.233], [8.051, 2.742, 24.238], [4.548, 4.11, 22.765], [6.3, 5.23, 22.474], [8.049, 4.117, 22.768], [6.162, 9.164, 18.753], [4.88, 1.349, 20.177], [8.125, 6.574, 20.157], [1.051, 7.994, 24.234], [4.55, 9.364, 22.762], [1.318, 0.68, 16.959], [8.065, 10.216, 18.598], [1.051, 5.553, 24.292], [0.905, 1.344, 20.327], [6.294, 2.703, 22.287], [9.874, 6.601, 18.248], [1.241, 5.412, 11.327], [6.27, 6.491, 18.466], [8.273, 8.3, 15.411], [2.845, 3.852, 18.624], [0.731, 10.073, 14.477], [5.418, 8.589, 13.414], [6.009, 4.232, 15.639], [4.656, 5.574, 16.644], [6.703, 7.658, 14.97], [3.838, 7.96, 15.476], [10.1, 4.532, 15.363], [6.012, 0.3, 14.541], [1.148, 8.562, 16.816], [0.41, 3.224, 16.892], [2.978, 6.029, 14.954], [5.532, 7.842, 16.825], [7.912, 8.734, 17.042], [8.01, 4.768, 16.567], [2.811, 6.354, 18.61], [0.19, 7.199, 16.788], [2.507, 9.788, 15.619]]}, "notes_on_the_results": {"known_limit": "Where our DFT code holds a lanthanide's 4f shell in the core, it uses pslibrary's PAW files with an added f projector. That projector was set by agreement with VASP, so a repeat in VASP isn't wholly independent. "}, "run_times": ["melt and quench of 2 cells with the learned potential PET-MAD, 64 runs (165 atoms): 2,456 to 5,057 s each on 4 vCPUs (AMD EPYC, Intel Xeon).", "r²SCAN relaxation in our DFT code, 128 runs (165 atoms): 150 to 1,393 s each on 16 vCPUs (AMD EPYC, Intel Xeon).", "HSE06 single point in our DFT code, 3 runs (165 atoms): 461 to 1,679 s each on 16 vCPUs (AMD EPYC, Intel Xeon)."]}